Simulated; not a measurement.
{"formula": "CeB2C", "space_group": "R-3m", "property": "surface energy and work function", "of": {"face": "(0 1 -1 2)", "terminations": ["CeB2C, with 2 B at 1.11 Å beneath it as cut", "2 B, with Ce at 0.40 Å beneath it as cut"]}, "method": {"name": "r²SCAN on a slab", "program": "dft"}, "notes": ["The slab's two sides differ, so its energy and stress are their means, and any pair of numbers is in the order of the terminations.", "The slab is bare and stoichiometric. A learned potential (PET-OMat) chose its cut and starting positions, from which r²SCAN relaxed it, with its middle held.", "The remaining notes are on the crystal's structure and ground state.", "r²SCAN leaves the 4f electron of trivalent Ce at the Fermi level, which can make an insulator a metal. A partly filled 4f shell has several states in r²SCAN, and a calculation can end in one that is up to 0.1 eV per atom above the lowest.", "r²SCAN can give a metal moments that are too large, or that the real one lacks, and can choose the wrong order."], "caution": "Some of these results are doubtful; see the notes after them.", "values": {"mean_surface_energy_J_per_m2": null, "work_function_eV": null}, "structure": {"cell": {"a": 6.617, "c": 11.304}, "sites": [["Ce", "3a", 0, 0, 0], ["Ce", "6c", 0, 0, 0.3126], ["B", "18g", 0.2754, 0, 0.5], ["C", "9d", 0.5, 0, 0.5]], "relaxed_in": "r²SCAN", "starting_structure": "a measured one from the Crystallography Open Database", "slab": {"atoms": 72, "thickness_A": 12.1, "surface_cell": {"a": 6.62, "b": 10.73, "gamma": 90.0}}}, "ground_state": {"method": "r²SCAN", "program": "dft", "energy_above_hull_meV_per_atom": 0, "magnetic_order": "antiferromagnetic"}, "notes_on_the_results": {"notes": ["Those differ slightly, which adds to the error of any difference between the runs, and can by itself fail a check.", "The slab, or the cell that it's set against, may not have kept the crystal's state of spins and orbitals. So its figures are unreliable, and none is given as a value.", "The cut breaks 16.9 Ce–B (2.79 Å), 14.1 Ce–Ce (3.53 to 3.85 Å), 8.4 Ce–C (2.52 to 2.68 Å) and 5.6 B–B (1.82 Å) bonds per nm², besides 16.9 Ce–B (2.93 to 3.07 Å) contacts, for the two new faces together.", "The remaining notes are on the crystal's structure and ground state.", "Learned potentials relaxed some other structures of this formula and put them higher, and DFT didn't calculate them, so one may still be lower."], "on_the_method": {"known_error": "None applies, since it gives no value."}}, "run_times": {"this_property": ["The learned potential PET-OMat, first guess at the structure, which DFT may not use (24 atoms): 11 s on 4 vCPUs (AMD EPYC).", "The learned potential PET-OMat, screening and relaxations of candidate slabs, 4 runs: from 79 s (at most 96 atoms, 1 face) to 3.7 min (at most 96 atoms, 6 faces) on 16 vCPUs, summing to 10 min.", "r²SCAN relaxation in a fixed cell, 2 runs (spin-polarised, cell with vacuum): 54 s (48 atoms, 36 k-points, 6 steps) and 20 min (72 atoms, 24 k-points, 8 steps) on one H100 GPU.", "r²SCAN relaxation in a fixed cell (96 atoms, 24 k-points, spin-polarised, cell with vacuum, 6 steps): 87 min on 16 vCPUs (AMD EPYC).", "r²SCAN single point, 3 runs (spin-polarised): from 5.2 min (24 atoms, 918 k-points) to 16 min (48 atoms, 81 k-points, cell with vacuum) on 16 vCPUs, summing to 34 min.", "r²SCAN single point, 4 runs (spin-polarised): from 27 s (24 atoms, 9×9×9 k-mesh) to 9.0 min (96 atoms, 45 k-points, cell with vacuum) on one H100 GPU, summing to 18 min.", "r²SCAN relaxation in a fixed cell, 2 runs (48 atoms, 30 k-points, spin-polarised, cell with vacuum): 97 s (5 steps) and 2.4 min (6 steps) on 16 vCPUs (AMD EPYC).", "r²SCAN single point, 2 runs (48 atoms, 63 k-points, spin-polarised, cell with vacuum): 2.6 to 3.4 min each on 16 vCPUs.", "r²SCAN relaxation in a fixed cell, with its SCF unconverged (72 atoms, 24 k-points, spin-polarised, cell with vacuum): 27 min on 16 vCPUs (AMD EPYC).", "Together these used 45 vCPU-hours and 39 min of an H100.", "These runs were for 5 cuts of its faces together."]}}